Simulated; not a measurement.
{"title": "Next cycle's ligand exchange, on α-cristobalite SiO₂(101) with 4.9 single silanols per nm²: first ZrCl₄ binds at O–H and loses Cl as HCl; then H₂O replaces the grafted group's Cl with OH, releasing HCl (three times); and in this step ZrCl₄ binds at the grafted group's O–H and loses Cl as HCl", "sort": "next cycle's ligand exchange", "process": "Steps of this sort occur in a precursor's half-cycle of atomic layer deposition. These molecules and this surface are one of many combinations that were calculated for comparison, and need not be a working process.", "equation": "Zr–O–H* + ZrCl₄ → Zr–O–ZrCl₃* + HCl", "notation": "A star marks what is bound to the surface. The atoms before a grafted atom count the surface's hydrogens that its ligands have taken, and it may be bonded to more.", "surface": "α-cristobalite SiO₂(101) with 4.9 single silanols per nm², carrying the product of O–H* + ZrCl₄ → O–ZrCl₃* + HCl, and then of O–ZrCl₃* + H₂O → O–ZrCl₂(OH)* + HCl, and then of O–ZrCl₂(OH)* + H₂O → O–ZrCl(OH)₂* + HCl, and then of O–ZrCl(OH)₂* + H₂O → O–Zr(OH)₃* + HCl. Its Zr atom is bonded to one O and one OH of the face's own", "molecules": ["ZrCl₄, zirconium tetrachloride", "H₂O, water", "HCl, hydrogen chloride"], "series": [{"series": "on α-cristobalite SiO₂(101) with 4.9 single silanols per nm²: first ZrCl₄ binds at O–H and loses Cl as HCl; then H₂O replaces the grafted group's Cl with OH, releasing HCl (three times); and in this step MCl₄ binds at the grafted group's O–H and loses Cl as HCl", "what_changes": "the central atom M", "here": "Zr"}, {"series": "on α-cristobalite SiO₂(101) with 4.9 single silanols per nm²: first ZrCl₄ binds at O–H and loses Cl as HCl; then H₂O replaces the grafted group's Cl with OH, releasing HCl (three times); and in this step ZrL₄ binds at the grafted group's O–H and loses L as HL", "what_changes": "the ligand L", "here": "Cl"}, {"series": "on α-cristobalite SiO₂(101) with 4.9 single silanols per nm², at a grafted M–OH: ZrCl₄ binds at O–H and loses Cl as HCl", "what_changes": "the hydroxide or amide that is grafted beneath", "here": "Zr(OH)₃"}], "method": {"slab": "The slab was cut from the bulk crystal, with two sheets of tetrahedra. Its lowest layers are held at the bulk's places, and their cut bonds are capped with H. Its top was annealed with the learned potential PET-MAD-S 1.6, and r²SCAN+rVV10 then chose among several forms. The cell has r²SCAN+rVV10's own lattice constants. For this record DFT relaxed all but the 40 held atoms of the slab's 118 (ZrSi₃₂H₁₈O₆₇), in a periodic cell of 12.86 by 12.86 Å at 99° (1.63 nm²) that is 27.5 Å high. Any DFT that went into making the slab beforehand, as for its lattice constants, was done in our DFT code, another plane-wave PAW code.", "dft": "Plane-wave PAW DFT in VASP 6.6.1, with a cutoff of 500 eV, the Γ point alone, Gaussian smearing of 0.01 eV and a dipole correction. Each gas is one molecule in a box, at the same cutoff. The PAW datasets are VASP's Cl_h, H_GW, O_GW_new, Si and Zr_sv_GW, whose projectors are applied in real space on slabs. Structures were converged on r²SCAN+rVV10's own forces, to 0.03 eV/Å unless a doubt says otherwise, by our optimiser, in which a learned potential only chooses the next point. Each energy is then a single point from a fresh start, with its total moment held at a whole number. Where a closed shell on a slab had orbitals that polarise easily, or a narrow gap, a start with opposed moments was tried too, and a triplet if that won, if the gap was narrow or, in r²SCAN+rVV10, if one atom had filled and empty levels close together. A molecule with a small gap was tried at other total moments. Other methods began from r²SCAN+rVV10's moments, and on a slab kept an open shell's total. The lowest state is given, and that search can miss a lower one. The values in HSE06-D3(BJ), rev-vdW-DF2 and RPBE are such single points on r²SCAN+rVV10's structures, and not those methods' own minima or saddles. RPBE has no dispersion term, so can put a state that dispersion binds, as it does a large adsorbed molecule, far too high. The values on a finer k-mesh are single points on the same structures. Short launches in RPBE start each run, seed its spins, and print the charges of r²SCAN+rVV10's orbitals, which they then hold still. Their energies and forces, of which VASP can warn, aren't used.", "search": "Paths were searched with the potential PET-MAD (PET-MAD-S 1.6, learned from r²SCAN without spin), with D3(BJ) added. From 8 choices of reacting atoms it relaxed 267 poses with the bonds half made, tried to climb from 34 of them to saddles, and drove the bonds from 20 other starts, and found 41 paths, repeats included. The choices were of these sorts: at an OH bonded to one Zr, with that group's own hydrogen; at an OH bonded to one Zr, with the proton of a neighbour, an OH bonded to one Zr. A second learned potential made 171 further searches for saddles and relaxed 200 poses of the adsorbed gas. 9 of the lowest paths were then tried in DFT. The record gives one that runs downhill from the gas if there is one, and otherwise the lowest, preferring those without side reactions. Each saddle has a negative curvature in DFT, and was followed down on both sides. A lower path, or another reaction altogether, may exist. Any barrier between the gas and the path's start wasn't searched for in DFT.", "zero_point_terms": "They are harmonic, from the vibrations of 8 atoms at and around the reacting bonds, with all the others held. Each is for r²SCAN+rVV10's own states, and needn't suit a method whose value is between others. DFT's are from central differences of 0.03 Å, which soften the turning of an X–H, so that a free H₂'s or HF's reads up to about 200i cm⁻¹. "}, "known_errors": ["This sort of step missed our check against measurements. Against 4 measured apparent activation energies, of silanes with silica's OH and of water with Al–CH₃, with zero-point terms added, r²SCAN+rVV10 was off by 0.27 eV on average (31% of their mean size), and too low in 2. On the same structures the error was 0.26 eV (30%) in HSE06-D3(BJ), 0.28 eV (33%) in rev-vdW-DF2, 0.48 eV (56%) in RPBE. Of 5 differences over 0.3 eV between those cases, r²SCAN+rVV10 had the right sign in 3, and was off by 0.45 eV (55%) on average. One reference was measured in supercritical CO₂, and one is our slope through two measured rates. No barrier of a metal precursor, or on a nitride, was checked. As a rough test of energies, one molecule's ligand exchanges in r²SCAN+rVV10 released this share of a whole cycle's measured heat, which includes the film's condensation: 72% for Al₂O₃. These checks, and any counts of repeated searches, are from calculations in our DFT code, another code. On our DFT code's structures for 81 cases, VASP's barriers and energies differed from that code's by a mean 0.016 eV in r²SCAN+rVV10 (1.4% of their mean size), by 0.009 eV or less in HSE06-D3(BJ) and RPBE (under 1%), and by 0.031 eV in rev-vdW-DF2 (3%). In the 38 quickest of 64 cases that were repeated whole, r²SCAN+rVV10's values differed by a median 0.013 eV (1%). But three of those searches ended with another path or site, and had values up to fourfold, or 1.5 eV, apart.", "In 97 random steps of this kind, searched with one potential, a second search with twice the tries found a path more than 0.1 eV lower, or one with no barrier, in 16, where barriers averaged 0.9 eV. Three slower ones hadn't ended, and neither search can find a mechanism that wasn't among its routes.", "In our DFT code, a finer k-mesh moved barriers and reaction energies by under 0.01 eV on average (under 1%), and by 0.17 eV at most.", "Energies are electronic ones, extrapolated to no smearing, with no zero-point, thermal or entropy terms and no spin–orbit coupling. They hold for this slab and coverage, and the slab's size wasn't varied for this case."], "doubts": ["Some of these results are doubtful; see the notes after them."], "reacting_bonds": {"site_and_mechanism": "at an OH bonded to one Zr, with that group's own hydrogen", "bonds_to_form": ["H113–Cl120", "Zr119–O112"], "bonds_to_break": ["O112–H113"], "bonds_free_to_break_or_stay": ["Zr119–Cl120"]}, "outcome": "One saddle was found on the path. The path's largest rise is from the adsorbed complex to the products apart.", "values": [{"quantity": "barrier", "definition": "The energy of the saddle less that of the adsorbed complex. The path itself starts 0.28 eV above the latter, and no barrier between those two was calculated.", "eV": {"r²SCAN+rVV10": 1.17, "HSE06-D3(BJ)": 1.11, "rev-vdW-DF2": 1.01, "RPBE": 0.78, "r²SCAN+rVV10 on a finer k-mesh": 1.17}, "agreement": "The slab's 3 methods with dispersion span 0.16 eV, or 14% of r²SCAN+rVV10's value.", "zero_point_term_to_add_eV": {"r²SCAN+rVV10": -0.09}}, {"quantity": "saddle's energy from the gas", "definition": "The energy of the saddle less that of the reactants apart. It's negative where the saddle lies below the gas's level.", "eV": {"r²SCAN+rVV10": -0.81, "HSE06-D3(BJ)": -0.83, "rev-vdW-DF2": -0.66, "RPBE": 0.49, "r²SCAN+rVV10 on a finer k-mesh": -0.8}, "agreement": "The slab's 3 methods with dispersion agree on the sign, and span 0.17 eV, or 21% of r²SCAN+rVV10's value. RPBE, without dispersion, has the opposite sign to r²SCAN+rVV10.", "zero_point_term_to_add_eV": {"r²SCAN+rVV10": -0.08}}, {"quantity": "reverse barrier", "definition": "The energy of the saddle less that of the path's end.", "eV": {"r²SCAN+rVV10": 0.02, "HSE06-D3(BJ)": 0.04, "rev-vdW-DF2": 0.02, "RPBE": 0.08, "r²SCAN+rVV10 on a finer k-mesh": 0.02}, "agreement": "The slab's 3 methods with dispersion span 0.02 eV.", "zero_point_term_to_add_eV": {"r²SCAN+rVV10": -0.02}}, {"quantity": "largest rise", "definition": "Each method's own largest rise from one state to a later one, between the reactants and the products, among the states that it calculated. In r²SCAN+rVV10 it's from the adsorbed complex to the products apart.", "eV": {"r²SCAN+rVV10": 1.52, "HSE06-D3(BJ)": 1.4, "rev-vdW-DF2": 1.3, "RPBE": 0.78, "r²SCAN+rVV10 on a finer k-mesh": 1.52}, "agreement": "The slab's 3 methods with dispersion span 0.22 eV, or 14% of r²SCAN+rVV10's value.", "zero_point_term_to_add_eV": {"r²SCAN+rVV10": -0.12}}, {"quantity": "adsorption energy", "definition": "The energy of the adsorbed complex less that of the reactants apart. It's negative where the gas binds, before it reacts. Only places near the reacting sites were searched.", "eV": {"r²SCAN+rVV10": -1.97, "HSE06-D3(BJ)": -1.94, "rev-vdW-DF2": -1.67, "RPBE": -0.3, "r²SCAN+rVV10 on a finer k-mesh": -1.97}, "agreement": "The slab's 3 methods with dispersion agree on the sign, and span 0.30 eV, or 15% of r²SCAN+rVV10's value. RPBE, without dispersion, has the same sign as r²SCAN+rVV10.", "zero_point_term_to_add_eV": {"r²SCAN+rVV10": 0.02}}, {"quantity": "reaction energy", "definition": "The energy of the products apart less that of the reactants apart. It's negative where the step releases energy. The surface after was relaxed from this path's end, and may not be in its lowest form.", "eV": {"r²SCAN+rVV10": -0.46, "HSE06-D3(BJ)": -0.54, "rev-vdW-DF2": -0.37, "RPBE": 0.19, "r²SCAN+rVV10 on a finer k-mesh": -0.46}, "agreement": "The slab's 3 methods with dispersion agree on the sign, and span 0.17 eV, or 37% of r²SCAN+rVV10's value. RPBE, without dispersion, has the opposite sign to r²SCAN+rVV10.", "zero_point_term_to_add_eV": {"r²SCAN+rVV10": -0.1}}, {"quantity": "reaction energy to the lowest product found", "definition": "The same equation's energy, to the lowest product of a separate search over sites and conformers, which a learned potential proposed and DFT relaxed. No path to that product was calculated. This case's series take this value. Its route or site, before it relaxed: at an OH on Zr, with the proton of a neighbour, an OH bonded to one Si and one Zr, with the protons on and beside the graft free to move. In it O104 is bonded to Si81 and Zr111; O105 is bonded to H108 and Si82; H108 is bonded to O105; O112 is bonded to H113 and Zr111; H113 is bonded to O112; O114 is bonded to H115, Zr111 and Zr119; H115 is bonded to O114; O116 is bonded to H118, Zr119 and Zr111; H118 is bonded to O116; Zr119 is bonded to O116, O114, Cl123, Cl122 and Cl120.", "eV": {"r²SCAN+rVV10": -1.24, "HSE06-D3(BJ)": -1.34, "rev-vdW-DF2": -1.12, "RPBE": -0.44, "r²SCAN+rVV10 on a finer k-mesh": -1.24}, "agreement": "The slab's 3 methods with dispersion agree on the sign, and span 0.22 eV, or 18% of r²SCAN+rVV10's value. RPBE, without dispersion, has the same sign as r²SCAN+rVV10."}, {"quantity": "reaction energy before anything leaves", "definition": "The energy of the path's end less that of the reactants apart.", "eV": {"r²SCAN+rVV10": -0.82, "HSE06-D3(BJ)": -0.87, "rev-vdW-DF2": -0.68, "RPBE": 0.41, "r²SCAN+rVV10 on a finer k-mesh": -0.82}, "agreement": "The slab's 3 methods with dispersion agree on the sign, and span 0.19 eV, or 23% of r²SCAN+rVV10's value. RPBE, without dispersion, has the opposite sign to r²SCAN+rVV10.", "zero_point_term_to_add_eV": {"r²SCAN+rVV10": -0.06}}, {"quantity": "desorption energy of what leaves", "definition": "The energy of the products apart less that of the path's end. It includes the surface's relaxation afterwards, and no barrier to it was searched for.", "eV": {"r²SCAN+rVV10": 0.37, "HSE06-D3(BJ)": 0.33, "rev-vdW-DF2": 0.31, "RPBE": -0.22, "r²SCAN+rVV10 on a finer k-mesh": 0.37}, "agreement": "The slab's 3 methods with dispersion agree on the sign, and span 0.06 eV, or 16% of r²SCAN+rVV10's value. RPBE, without dispersion, has the opposite sign to r²SCAN+rVV10.", "zero_point_term_to_add_eV": {"r²SCAN+rVV10": -0.04}}], "rate_constants": {"about": "log₁₀ of rates in s⁻¹ over one saddle at one site, by harmonic transition-state theory. Each takes its method's energies, and r²SCAN+rVV10's quantum vibrations of the atoms that the zero-point terms cover, with those under 50 cm⁻¹ raised to that. The spread is that of the methods with dispersion. It isn't the whole error, since tunnelling, other paths, anharmonic motion and the other atoms' entropy are left out. None is given where a barrier is too low for the theory, or from a molecule that the method binds by under 3kT. They haven't been checked against measurements, and aren't rates of growth or etching.", "tables": [{"of": "From the adsorbed complex over the saddle. The molecule can desorb instead, so this doesn't rank gases by how readily they react. The products lie above this saddle, so the whole step can be far slower.", "rates": [{"celsius": 100, "log10_per_second": {"r²SCAN+rVV10": -1.7, "HSE06-D3(BJ)": -0.9, "rev-vdW-DF2": 0.4, "RPBE": 3.5}, "spread_in_decades": 2.1}, {"celsius": 200, "log10_per_second": {"r²SCAN+rVV10": 1.4, "HSE06-D3(BJ)": 2.0, "rev-vdW-DF2": 3.0, "RPBE": 5.4}, "spread_in_decades": 1.6}, {"celsius": 300, "log10_per_second": {"r²SCAN+rVV10": 3.4, "HSE06-D3(BJ)": 3.9, "rev-vdW-DF2": 4.7, "RPBE": 6.7}, "spread_in_decades": 1.3}, {"celsius": 400, "log10_per_second": {"r²SCAN+rVV10": 4.8, "HSE06-D3(BJ)": 5.2, "rev-vdW-DF2": 5.9, "RPBE": 7.6}, "spread_in_decades": 1.1}]}]}, "notes": ["In the search for the lowest product the protons around the graft could move. So its bridging O usually keeps an H, with a neighbouring group having lost one instead, and the graft can gain a further bond to the surface. The equation shows neither.", "HSE06-D3(BJ)'s exact exchange is on VASP's coarser grid (PRECFOCK = Fast). "], "states": {"about": "All of these are r²SCAN+rVV10's, unless a key names another method. An atom's number is its place in the cell, and a bonded neighbour is any atom within about 1.3 times the sum of the covalent radii, which at a saddle can be a mere contact. Energies count from the surface before the step, with any arriving gas far away. An imaginary wavenumber is from DFT's curvature along a direction that the optimiser's model gave, so its size is roughly a lower limit. Stiff vibrations are the harmonic ones above 1300 cm⁻¹, of the atoms around the reacting bonds alone. A slab's gap and edges are those of the whole thin slab at its k-points, surface states and underside included, so they aren't the material's own. Where a molecule has no bound empty level, its LUMO is a state of its box. The dipole is the whole cell's, and is positive where its positive end is on top. Bader's charges are from VASP's smooth valence density, in basins that critic2 found, and in tests lay up to 0.23 e from those of our DFT code (about 6% of Si's, and 10% of H's). ", "in_order": [{"state": "the surface before the step", "is": "a minimum", "lengths_Å": {"O112–H113": 0.96}, "stiff_vibrations_per_cm": [3843], "bonded_neighbours_Å": {"O112": "H113 0.96, Zr111 2.00", "H113": "O112 0.96"}, "bader_charges_e": {"O112": -1.32, "H113": 0.67}, "gap_eV": {"r²SCAN+rVV10": 6.41, "HSE06-D3(BJ)": 7.47}, "band_edges_from_the_vacuum_eV": {"r²SCAN+rVV10": {"highest_filled": -7.67, "lowest_empty": -1.26}, "HSE06-D3(BJ)": {"highest_filled": -8.6, "lowest_empty": -1.13}}, "dipole_e_Å": 0.38}, {"state": "the arriving gas", "is": "a molecule of ZrCl₄", "lengths_Å": {"Zr119–Cl120": 2.32}, "bonded_neighbours_Å": {"Zr119": "Cl122 2.32, Cl121 2.32, Cl120 2.32, Cl123 2.32", "Cl120": "Zr119 2.32"}, "bader_charges_e": {"Zr119": 2.34, "Cl120": -0.58}, "homo_lumo_gap_eV": {"r²SCAN+rVV10": 5.3, "HSE06-D3(BJ)": 6.2}}, {"state": "the adsorbed complex", "is": "a minimum off the path, the lowest that was found with the gas whole and none of the step's bonds parted, which may lie at another site", "energy_eV": -1.97, "lengths_Å": {"Zr119–Cl120": 2.66, "Zr119–O116": 2.08, "Cl120–Zr111": 2.68}, "stiff_vibrations_per_cm": [3826], "bonded_neighbours_Å": {"Zr111": "O114 1.92, O98 1.99, O112 2.00, O116 2.26, O104 2.39, Cl120 2.68", "O116": "H118 0.97, Zr119 2.08, Zr111 2.26", "Zr119": "O116 2.08, O97 2.41, Cl123 2.37, Cl121 2.37, Cl122 2.39, Cl120 2.66", "Cl120": "Zr119 2.66, Zr111 2.68"}, "bader_charges_e": {"Zr111": 2.67, "O116": -1.35, "Zr119": 2.49, "Cl120": -0.69, "sum over the atoms from the gas": -0.08}, "gap_eV": {"r²SCAN+rVV10": 4.68, "HSE06-D3(BJ)": 5.61}, "dipole_e_Å": -0.47, "other_bonds_since_the_reactants": "O97–Zr119, Zr111–Cl120 and O116–Zr119 formed"}, {"state": "the path's start", "is": "a minimum", "energy_eV": -1.69, "lengths_Å": {"H113–Cl120": 2.76, "Zr119–O112": 2.22, "O112–H113": 0.97, "Zr119–Cl120": 2.37}, "other_bonds_since_the_reactants": "O105–Zr119 and Zr111–Cl122 formed"}, {"state": "the saddle", "is": "a saddle", "energy_eV": -0.81, "lengths_Å": {"H113–Cl120": 1.34, "Zr119–O112": 2.01, "O112–H113": 1.63, "Zr119–Cl120": 2.87}, "angles_deg": {"O112–H113–Cl120": 143, "Zr119–Cl120–H113": 62, "H113–O112–Zr119": 87, "Cl120–Zr119–O112": 68}, "stiff_vibrations_per_cm": [2149], "bonded_neighbours_Å": {"O112": "Zr111 1.98, Zr119 2.01", "H113": "Cl120 1.34", "Zr119": "O112 2.01, O105 2.32, Cl123 2.35, Cl122 2.40, Cl121 2.41, Cl120 2.87", "Cl120": "H113 1.34, Zr119 2.87"}, "bader_charges_e": {"O112": -1.26, "H113": 0.44, "Zr119": 2.49, "Cl120": -0.44}, "gap_eV": {"r²SCAN+rVV10": 4.68, "HSE06-D3(BJ)": 5.64}, "dipole_e_Å": -0.31, "other_bonds_since_the_reactants": "O105–Zr119 formed"}, {"state": "the path's end", "is": "a minimum", "energy_eV": -0.82, "lengths_Å": {"H113–Cl120": 1.29, "Zr119–O112": 1.96, "O112–H113": 2.51, "Zr119–Cl120": 2.88}, "stiff_vibrations_per_cm": [2896], "bonded_neighbours_Å": {"O112": "Zr119 1.96, Zr111 1.96", "H113": "Cl120 1.29", "Zr119": "O112 1.96, O105 2.32, Cl123 2.36, Cl122 2.41, Cl121 2.44, Cl120 2.88", "Cl120": "H113 1.29, Zr119 2.88"}, "bader_charges_e": {"O112": -1.24, "H113": 0.35, "Zr119": 2.49, "Cl120": -0.3}, "gap_eV": {"r²SCAN+rVV10": 4.69, "HSE06-D3(BJ)": 5.66}, "dipole_e_Å": -0.3, "other_bonds_since_the_reactants": "O105–Zr119 formed"}, {"state": "the surface after the step", "is": "a minimum", "lengths_Å": {"Zr119–O112": 1.91}, "bonded_neighbours_Å": {"O112": "Zr119 1.91, Zr111 1.99", "Zr119": "O112 1.91, O105 2.38, Cl123 2.36, Cl121 2.38, Cl122 2.43"}, "bader_charges_e": {"O112": -1.21, "Zr119": 2.46}, "gap_eV": {"r²SCAN+rVV10": 4.92, "HSE06-D3(BJ)": 5.87}, "band_edges_from_the_vacuum_eV": {"r²SCAN+rVV10": {"highest_filled": -7.96, "lowest_empty": -3.04}, "HSE06-D3(BJ)": {"highest_filled": -8.59, "lowest_empty": -2.73}}, "dipole_e_Å": -0.38, "other_bonds_since_the_reactants": "O105–Zr119 formed"}, {"state": "the leaving gas", "is": "a molecule of HCl", "lengths_Å": {"H113–Cl120": 1.28}, "stiff_vibrations_per_cm": [2972], "bonded_neighbours_Å": {"H113": "Cl120 1.28", "Cl120": "H113 1.28"}, "bader_charges_e": {"H113": 0.3, "Cl120": -0.3}, "homo_lumo_gap_eV": {"r²SCAN+rVV10": 7.79, "HSE06-D3(BJ)": 8.31}}]}, "structures": {"about": "Positions in Å of the reacting groups and the atoms that hold them, with the vacuum along +z. The slab is periodic in its plane, so two bonded atoms may be printed a cell apart. The minima and saddles are r²SCAN+rVV10's.", "the path's start": "O105 1.24 14.71 14.14; Zr111 2.53 11.29 15.49; O112 2.98 13.27 16.01; H113 3.86 13.64 15.84; Zr119 1.53 14.89 16.45; Cl120 3.35 16.34 16.03; Cl121 -0.31 16.42 16.28; Cl122 0.06 12.84 16.05; Cl123 1.61 14.62 18.77", "the saddle": "O105 1.26 14.45 14.06; Zr111 2.56 11.17 15.40; O112 2.73 13.06 16.00; H113 3.94 14.09 15.70; Zr119 1.57 14.66 16.35; Cl120 4.23 15.40 15.60; Cl121 0.97 16.92 15.75; Cl122 -0.54 13.51 16.48; Cl123 2.02 14.96 18.64", "the path's end": "O105 1.25 14.42 14.05; Zr111 2.54 11.17 15.41; O112 2.64 13.03 16.03; H113 4.62 14.56 15.78; Zr119 1.49 14.59 16.36; Cl120 4.06 15.72 15.71; Cl121 0.87 16.87 15.73; Cl122 -0.62 13.45 16.45; Cl123 1.91 14.94 18.65"}, "notes_on_the_results": {"doubts": ["Off the path, the search met a minimum at -2.14 eV in r²SCAN+rVV10, in which bonds have already changed (Zr119–Cl121 parted). So there may be an easier way, and no value counts from it.", "This path's product lies 0.8 eV above the lowest that was found in r²SCAN+rVV10, so the rise to it is this path's alone, and the step's may be far lower."]}, "run_times": ["search for the lowest product with the learned potential PET-MAD and D3(BJ), 5 runs (117 to 123 atoms): 402 to 877 s each on 16 vCPUs (AMD EPYC).", "first guesses at the step's saddles with the learned potential PET-MAD and D3(BJ), 5 runs (117 to 123 atoms): 295 to 599 s each on 16 vCPUs (AMD EPYC, Intel Xeon).", "relaxations with a learned potential, and not DFT, 6 runs (115 to 123 atoms): 37 to 68 s each on one shared H100.", "checks of the proposed structures with the learned potential PET-MAD and D3(BJ), 6 runs (117 to 123 atoms): 30 to 324 s each on 8 vCPUs (AMD EPYC, Intel Xeon).", "r²SCAN+rVV10 relaxation in VASP, with the learned potential PET-MAD choosing the steps, 31 runs (112 to 123 atoms): 310 to 1,153 s each on 32 vCPUs (AMD EPYC, Intel Xeon).", "r²SCAN+rVV10 single point in VASP, after a rough start in RPBE, 40 runs (112 to 123 atoms): 266 to 2,207 s each on 32 vCPUs (AMD EPYC, Intel Xeon).", "r²SCAN+rVV10 relaxation of a molecule in VASP, with the learned potential PET-MAD choosing the steps, 3 runs (2 to 5 atoms): 49 to 318 s each on 8 vCPUs (AMD EPYC, Intel Xeon).", "r²SCAN+rVV10 single point of a molecule in VASP, after a rough start in RPBE, 5 runs (2 to 5 atoms): 29 to 165 s each on 8 vCPUs (AMD EPYC, Intel Xeon).", "search for the step's paths with the learned potential PET-MAD and D3(BJ) (123 atoms): 7,004 s on 16 vCPUs (AMD EPYC).", "searches for saddles and their ends with a learned potential, and not DFT, 3 runs (123 atoms): 23 to 141 s each on one shared H100.", "turning groups about their bonds, with no energies: 2 s on 4 vCPUs (Intel Xeon).", "r²SCAN+rVV10 search for saddles and their ends in VASP, with the learned potential PET-MAD choosing the steps (123 atoms): 24,394 s on 32 vCPUs (AMD EPYC).", "relaxations with the learned potential PET-MAD and D3(BJ), 2 runs (121 atoms): 73 to 171 s each on 16 vCPUs (AMD EPYC, Intel Xeon).", "rev-vdW-DF2 single point in VASP, after a rough start in RPBE, 6 runs (118 to 123 atoms): 553 to 967 s each on 16 vCPUs (AMD EPYC, Intel Xeon).", "RPBE single point in VASP, after a rough start in RPBE, 6 runs (118 to 123 atoms): 305 to 522 s each on 16 vCPUs (AMD EPYC, Intel Xeon).", "HSE06-D3(BJ) single point in VASP, after a rough start in RPBE, 6 runs (118 to 123 atoms): 624 to 2,520 s each on 32 vCPUs (AMD EPYC, Intel Xeon).", "rev-vdW-DF2 single point of a molecule in VASP, after a rough start in RPBE, 2 runs (2 to 5 atoms): 42 to 103 s each on 8 vCPUs (AMD EPYC, Intel Xeon).", "RPBE single point of a molecule in VASP, after a rough start in RPBE, 2 runs (2 to 5 atoms): 16 to 34 s each on 8 vCPUs (AMD EPYC).", "HSE06-D3(BJ) single point of a molecule in VASP, after a rough start in RPBE, 2 runs (2 to 5 atoms): 20 to 48 s each on 8 vCPUs (AMD EPYC).", "r²SCAN+rVV10 force constants by finite differences in VASP, 5 runs (118 to 123 atoms): 3,386 to 6,428 s each on 32 vCPUs (AMD EPYC).", "r²SCAN+rVV10 force constants by finite differences in VASP, 2 runs (2 to 5 atoms): 285 to 1,954 s each on 8 vCPUs (AMD EPYC, Intel Xeon)."]}